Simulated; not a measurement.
{"formula": "C7H3CdNO4", "space_group": "P2_1/c", "property": "band gap", "method": {"name": "HSE06, without phonons or spin–orbit coupling, but for the values that name the coupling", "program": "dft", "known_error": "In our tests on crystals other than halides to which it gave 4 to 6 eV, HSE06 missed 14 measured band gaps by 0.4 eV on average, nearly always too narrow, and 28 edges of absorption by as much, either way."}, "notes": ["HSE06's band edges were sought on its k-mesh, at points where the ground state's bands lie at or near their edges, and where its own levels pointed to a narrower gap. So a place that symmetry doesn't fix is usually taken from those bands, and is only rough.", "Coordinates of k are in the reciprocal axes of the conventional cell."], "structure": {"cell": {"a": 10.737, "b": 7.874, "c": 8.541, "beta": 113.14}, "sites": [["Cd", "4e", 0.1383, 0.1318, 0.4642], ["C", "4e", 0.0831, 0.7398, 0.4016], ["C", "4e", 0.2173, 0.7377, 0.8858], ["C", "4e", 0.2546, 0.0571, 0.869], ["C", "4e", 0.2923, 0.626, 0.3652], ["C", "4e", 0.3642, 0.5429, 0.8476], ["C", "4e", 0.4109, 0.6622, 0.3424], ["C", "4e", 0.4469, 0.6713, 0.831], ["O", "4e", 0.0061, 0.6249, 0.3193], ["O", "4e", 0.059, 0.6524, 0.9967], ["O", "4e", 0.2271, 0.107, 0.9912], ["O", "4e", 0.2618, 0.1516, 0.7537], ["N", "4e", 0.2555, 0.576, 0.8814], ["H", "4e", 0.3838, 0.0903, 0.3351], ["H", "4e", 0.4748, 0.5594, 0.334], ["H", "4e", 0.461, 0.1433, 0.6876]], "relaxed_in": "r²SCAN+rVV10", "starting_structure": "a measured one from the Crystallography Open Database"}, "values": {"band_gap_eV": 4.47, "gap_type": "indirect", "valence_top_at": "zone-boundary point k = (0.5, 0, 0)", "conduction_bottom_at": "near k = (0, 0.32, 0)", "least_direct_gap_eV": 4.53, "least_direct_gap_at": "zone-boundary point k = (0.5, 0, 0)", "band_gap_with_spin_orbit_eV": 4.47}, "ground_state": {"method": "r²SCAN+rVV10", "program": "dft", "energy_above_hull_meV_per_atom": 211, "band_gap_eV": 3.42, "magnetic_order": "none"}, "notes_on_the_results": {"notes": ["Spin–orbit coupling doesn't change the gap in r²SCAN on this structure, and so is taken not to change HSE06's."]}, "run_times": {"this_property": ["HSE06 single point with band energies (64 atoms, 12 k-points, bands at 9 k-points): 48 s on 32 vCPUs (AMD EPYC).", "r²SCAN single point, 2 runs (64 atoms): 11 s (16 k-points) and 21 s (72 k-points) on 16 vCPUs (AMD EPYC).", "r²SCAN single point with band energies, 3 runs (64 atoms, 16 k-points): from 16 s (bands at 15 k-points) to 36 s (bands at 52 k-points) on 16 vCPUs (AMD EPYC), summing to 78 s.", "r²SCAN+SOC single point with band energies (64 atoms, 16 k-points, with a search for the band edges over many further k-points): 41 s on 16 vCPUs (AMD EPYC).", "Together these used 66 vCPU-minutes.", "Of these, the runs added for a study of the band edges with spin–orbit coupling (methods run: r²SCAN, r²SCAN+SOC) used 40 vCPU-minutes.", "A calculation may also rest on runs that weren't added for it."]}}